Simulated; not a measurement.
{"formula": "Zr2Ta3Fe", "space_group": "R-3m", "property": "plasma frequency and Fermi velocity", "method": {"name": "r²SCAN", "program": "The DFT code and BoltzTraP2 26.3.1", "known_error": "In our tests on 28 metals, its plasma frequencies missed the measured ones by 13% in the median and were mostly too high, most of all in the magnets Fe and FeSn, at 1.7 and 2.6 times the measured."}, "notes": ["BoltzTraP2 interpolated the bands from 266 irreducible k-points. The sums over the Fermi surface are at 300 K, without spin–orbit coupling. The plasma frequency is Drude's, unscreened. All electrons are taken to have one mean free path λ, which isn't calculated. Correlations that make electrons heavier are left out.", "These are the figures of the magnetic order that is given, and can change much with that order.", "The remaining notes are on the crystal's structure and ground state.", "r²SCAN puts the magnetic metals Cr, Fe and Co too low in energy beside many of their compounds, so one that has been made can seem unstable, most of all where that element is among its competing phases.", "r²SCAN can give a metal moments that are too large, or that the real one lacks, and can choose the wrong order."], "values": {"plasma_frequency_eV": 2.79, "rms_fermi_velocity_1e5_m_per_s": 2.75, "resistivity_times_mean_free_path_1e-16_ohm_m2": 19.1, "lowest_plasma_frequency_eV": 2.33, "highest_plasma_frequency_eV": 3.0, "resistivity_times_mean_free_path_along_best_axis_1e-16_ohm_m2": 17.1, "resistivity_times_mean_free_path_along_worst_axis_1e-16_ohm_m2": 24.9}, "structure": {"cell": {"a": 5.593, "c": 12.45}, "sites": [["Zr", "6c", 0, 0, 0.3754], ["Ta", "9d", 0.5, 0, 0.5], ["Fe", "3a", 0, 0, 0]], "relaxed_in": "r²SCAN", "starting_structure": "a guess, made by putting other elements into another crystal's structure, and relaxing or resizing it with learned potentials"}, "ground_state": {"method": "r²SCAN", "program": "dft", "energy_above_hull_meV_per_atom": 18, "magnetic_order": "antiferromagnetic"}, "notes_on_the_results": {"notes": ["The plasma frequency is 3.00 eV in the ab plane and 2.33 along c, with a root mean square of 2.79. On their own k-mesh, these sums have 0.74 states per eV and atom at the Fermi level.", "The resistivity times λ is 17.1 × 10⁻¹⁶ Ω m² in the ab plane and 24.9 along c, with a harmonic mean of 19.1."]}, "run_times": {"this_property": ["r²SCAN single point with band energies, 5 runs (12 atoms, 392 k-points, spin-polarised): from 20 s (bands at 42 k-points) to 69 s (bands at 320 k-points) on 16 vCPUs (Intel Xeon), summing to 4.5 min.", "BoltzTraP2, band interpolation and Boltzmann transport, 3 runs (12 atoms, 18 bands): from 5 s (42 irreducible k-points) to 8 s (266 irreducible k-points) on 4 vCPUs (AMD EPYC), summing to 18 s.", "Together these used 73 vCPU-minutes."]}}